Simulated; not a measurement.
{"formula": "Li2ZrF6", "space_group": "C2/c", "property": "elastic stiffness", "method": {"name": "r²SCAN, from the stresses under strains of about 1% with the atoms relaxed, at 0 K", "program": "dft", "known_error": "In our tests of r²SCAN on semiconductors and insulators without moments, the bulk modulus was typically 6% from the measured one (167 crystals), and the shear modulus 4%, mostly too high (57)."}, "notes": ["The constants are the independent ones, in Voigt's notation, with x along a and y in the plane of a and b.", "The first three moduli are a polycrystal's, as Hill's means of Reuss's and Voigt's bounds, and they give the sound speeds and the Debye temperature. The hydrostatic bulk modulus is a single crystal's, in the limit of zero pressure. The minimum conductivity is Cahill's estimate of what vibrations alone would carry in the same solid fully disordered, at high temperature, and isn't the crystal's.", "An elastically stable crystal can still have unstable vibrations.", "The remaining notes are on the crystal's structure and ground state.", "The gap of a halide in r²SCAN is typically 25 to 35% too narrow, by our tests."], "values": {"bulk_modulus_GPa": 76.1, "shear_modulus_GPa": 38.4, "young_modulus_GPa": 98.6, "poisson_ratio": 0.28, "elastically_stable": true, "elastic_constants_GPa": {"C11": 131, "C12": 31.3, "C13": 62.9, "C22": 117, "C23": 73.5, "C33": 122, "C44": 55.3, "C55": 49.0, "C66": 40.3, "C15": -19.7, "C25": 2.4, "C35": -21.2, "C46": 7.1}, "density_g_per_cm3": 3.98, "hydrostatic_bulk_modulus_GPa": 73.9, "bulk_modulus_bounds_GPa": [73.9, 78.4], "shear_modulus_bounds_GPa": [34.4, 42.4], "universal_anisotropy_index": 1.2, "bulk_over_shear_modulus": 1.98, "young_moduli_along_x_y_z_GPa": [97.1, 67.1, 55.3], "linear_compressibilities_along_x_y_z_per_TPa": [5.53, 5.35, 2.66], "longitudinal_sound_speed_km_per_s": 5.65, "transverse_sound_speed_km_per_s": 3.11, "mean_sound_speed_km_per_s": 3.46, "debye_temperature_K": 476, "minimum_lattice_thermal_conductivity_W_per_m_K": 1.4}, "structure": {"cell": {"a": 10.033, "b": 7.813, "c": 5.101, "beta": 113.93}, "sites": [["Li", "8f", 0.2145, 0.0815, 0.4064], ["Zr", "4e", 0, 0.6823, 0.25], ["F", "8f", 0.1222, 0.4507, 0.1482], ["F", "8f", 0.1276, 0.124, 0.0024], ["F", "8f", 0.1267, 0.2413, 0.5503]], "relaxed_in": "r²SCAN", "starting_structure": "a calculated one from the Materials Project"}, "ground_state": {"method": "r²SCAN", "program": "dft", "energy_above_hull_meV_per_atom": 37, "magnetic_order": "none"}, "notes_on_the_results": {"notes": ["The remaining notes are on the crystal's structure and ground state.", "The crystal lies 37 meV per atom above another structure of this formula, a measured one (COD 8100295) in space group P2_1/c."]}, "run_times": {"this_property": ["r²SCAN relaxation in a fixed cell for the elastic constants, 9 runs (18 atoms, 120 k-points): from 7 s (2 steps) to 22 s (6 steps) on 16 vCPUs (AMD EPYC), summing to 2.4 min."]}}